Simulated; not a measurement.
{"formula": "Au2In3Al", "space_group": "P-4m2", "property": "relaxed structure and formation energy", "method": {"name": "r²SCAN", "program": "our DFT code", "known_error": "On alloys and other crystals with few anions or none in our tests, it missed measured formation enthalpies by 0.05 eV per atom and volumes by 1.5% on average. Its competing phases and elements may have used any of our builds. Put on one zero, their energies agreed within 0.13 meV per atom in nine of ten, but about one magnetic run in fifty ended in another state."}, "notes": ["A learned potential took the relaxation's first steps, and DFT finished it. No distortion of lower symmetry was looked for, except any that an order of spins or orbitals brings, so the crystal may be unstable against one.", "The values with spin–orbit coupling rest on a further run, with no atom moved. All the others leave it out. In our tests on six compounds, our DFT code and VASP differed by 0.01 eV per atom on average in the coupling's effect on the formation energy.", "The hull is built from a list of measured and predicted phases of these elements, in the same method. Most of those were relaxed by a learned potential and then loosely by DFT, which in a few left the potential's cell as it was.", "In our tests the cohesive energies of 22 transition metals missed by 0.4 eV per atom on average, and a compound carries its elements' errors in proportion.", "The states at the Fermi level are averaged over about 0.1 eV.", "A label such as In1 counts that element's sites, in the structure's order.", "The formation energy is relative to fcc Au, tetragonal In and fcc Al.", "Our list of phases has no other structure of this formula, so none was compared."], "values": {"formation_energy_eV_per_atom": -0.304, "energy_above_hull_meV_per_atom": 51, "cohesive_energy_eV_per_atom": 3.24, "band_gap_eV": 0.0, "states_at_fermi_level_per_eV_per_atom": 0.32, "unenhanced_sommerfeld_coefficient_mJ_per_K2_per_mol_of_atoms": 0.75, "density_g_per_cm3": 9.55, "volume_Å3_per_atom": 22.18, "magnetic_order": "none", "formation_energy_with_spin_orbit_eV_per_atom": -0.33, "band_gap_with_spin_orbit_eV": 0.0, "states_at_fermi_level_with_spin_orbit_per_eV_per_atom": 0.32, "dimensions_of_bonding": 3, "is_polar": false, "nearest_neighbours_Å": {"Au–Al": 2.72, "Au–In": 2.72}, "neighbours": {"Au": "6 In (2 at 2.72 and 4 at 2.85 Å) and 2 Al at 2.72 Å", "In1": "4 Au at 2.85 Å, 4 In at 3.22 Å and 2 Al at 3.22 Å", "In2": "4 Au at 2.85 Å and 6 In at 3.22 Å", "In3": "4 Au at 2.72 Å, 4 Al at 3.22 Å and 2 In at 3.22 Å", "Al": "4 Au at 2.72 Å and 6 In at 3.22 Å"}, "lowest_mixture_of_other_formulas": [{"formula": "AuIn2", "space_group": "Fm-3m", "share_of_atoms": 0.75, "formation_energy_eV_per_atom": -0.312, "structure_is_from": "the Materials Project"}, {"formula": "AuAl2", "space_group": "Fm-3m", "share_of_atoms": 0.25, "formation_energy_eV_per_atom": -0.483, "structure_is_from": "the Materials Project"}], "energy_above_that_mixture_meV_per_atom": 51}, "structure": {"cell": {"a": 4.547, "c": 6.436}, "sites": [["Au", "2g", 0, 0.5, 0.2673], ["In", "1a", 0, 0, 0], ["In", "1b", 0.5, 0.5, 0], ["In", "1c", 0.5, 0.5, 0.5], ["Al", "1d", 0, 0, 0.5]], "relaxed_in": "r²SCAN", "before_relaxation": {"source": "a calculated one from the Open Quantum Materials Database", "space_group": "P-4m2", "cell": {"a": 4.606, "c": 6.514}, "sites": [["Au", "2g", 0, 0.5, 0.269], ["In", "1a", 0, 0, 0], ["In", "1b", 0.5, 0.5, 0], ["In", "1c", 0.5, 0.5, 0.5], ["Al", "1d", 0, 0, 0.5]]}}, "notes_on_the_results": {"notes": ["No lower state came from starting with parallel spins."]}, "run_times": {"relaxation_and_ground_state": ["The learned potential PET-MAD, first guess at the structure, which DFT may not use (6 atoms): 11 s on 4 vCPUs (AMD EPYC).", "Our DFT code, r²SCAN single point, 5 runs (6 atoms): from 7 s (256 k-points, light settings) to 15 s (640 k-points) on 4 vCPUs (AMD EPYC), summing to 52 s.", "Our DFT code, r²SCAN relaxation (6 atoms, 256 k-points, 4 steps): 15 s on 4 vCPUs (AMD EPYC).", "Our DFT code, r²SCAN relaxation (6 atoms, 640 k-points, 4 steps): 9 s on 16 vCPUs (AMD EPYC).", "Our DFT code, r²SCAN single point with band energies (6 atoms, 360 k-points, bands at 157 k-points): 17 s on 4 vCPUs (AMD EPYC).", "Our DFT code, r²SCAN single point with density of states (6 atoms, 245 k-points, 1,960-point k-mesh for the density of states): 13 s on 4 vCPUs (AMD EPYC).", "Our DFT code, r²SCAN+SOC single point with density of states (6 atoms, 245 k-points, 1,960-point k-mesh for the density of states): 23 s on 16 vCPUs (AMD EPYC).", "Together these used 16 vCPU-minutes."]}}